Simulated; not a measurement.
{"formula": "LaPaN2Se", "space_group": "I4mm", "property": "effective masses", "method": {"name": "r²SCAN without spin–orbit coupling or phonons, as the bare bands' conductivity masses, averaged over each edge's carriers at 300 K", "program": "The DFT code and BoltzTraP2 26.3.1", "known_error": "We have no test on f bands, whose masses depend strongly on the functional."}, "notes": ["A carrier's mass is the harmonic mean over directions.", "The distance to the next band is the least at one k-point, among the states within 0.1 eV of the edge.", "Values are capped at 50 mₑ. A heavier mass is only rough, and the interpolation's noise can make it far too light.", "In reality an actinide's 5f bands are much changed by spin–orbit coupling and by correlation, which are left out, so the figures for any edge that is made of them are only a rough guide.", "Coordinates of k are in the reciprocal axes of the conventional cell.", "The remaining notes are on the crystal's structure and ground state.", "Few compounds of Pa have been made, so a missing competing phase is likelier than usual.", "The gap in r²SCAN is typically 20 to 30% too narrow, by our tests."], "caution": "Some of these results are doubtful; see the notes after them.", "values": {"electron_mass_mₑ": 1.7, "electron_masses_by_direction_mₑ": {"in the ab plane": 2.7, "along c": 0.92}, "electron_density_of_states_mass_mₑ": 2.1, "effective_density_of_conduction_states_at_300_K_per_cm3": 7.5e+19, "conduction_bottom_at": "Γ", "distance_to_the_next_conduction_band_eV": 0.14, "hole_mass_mₑ": 0.91, "hole_masses_by_direction_mₑ": {"in the ab plane": 0.61, "along c": "over 50"}, "hole_density_of_states_mass_mₑ": 2.6, "effective_density_of_valence_states_at_300_K_per_cm3": 1e+20, "valence_top_at": "zone-boundary point k = (0.5, 0.5, 0.5)", "distance_to_the_next_valence_band_eV": 0.0}, "structure": {"cell": {"a": 3.942, "c": 12.613}, "sites": [["La", "2a", 0, 0, 0], ["Pa", "2a", 0, 0, 0.3122], ["N", "4b", 0, 0.5, 0.3878], ["Se", "2a", 0, 0, 0.6546]], "relaxed_in": "r²SCAN", "starting_structure": "a calculated one from the Alexandria database"}, "ground_state": {"method": "r²SCAN", "program": "dft", "energy_above_hull_meV_per_atom": 48, "magnetic_order": "none"}, "notes_on_the_results": {"notes": ["Holes, whose edge lies at the zone-boundary point k = (0.5, 0.5, 0.5): 0.61 mₑ in the ab plane and over 110 along c, with a harmonic mean of 0.91. Their density-of-states mass, with all bands and valleys, is 2.56 mₑ. At the edge's own wavevector, the next band lies 1.21 eV lower. Among the states within 0.1 eV of the edge, that vertical distance falls to zero.", "HSE06 puts the conduction bottom at zone-boundary point k = (0, 0, 1), so the electrons' masses may differ from these.", "HSE06 puts the valence top at zone-boundary point k = (0.5, 0.5, 0), so the holes' masses may differ from these.", "With spin–orbit coupling the valence top is at Γ, so the holes' masses may differ from these.", "The remaining notes are on the crystal's structure and ground state.", "The crystal lies 48 meV per atom above another structure of this formula, one from our own calculations in space group Amm2."]}, "run_times": {"this_property": ["r²SCAN single point with band energies, 7 runs (5 atoms, 100 k-points): from 7 s (bands at 46 k-points) to 22 s (bands at 320 k-points) on 4 vCPUs (Intel Xeon), summing to 91 s.", "BoltzTraP2, band interpolation and Boltzmann transport (5 atoms, 5 bands, 490 irreducible k-points): 31 s on 4 vCPUs (Intel Xeon).", "Together these used 8.1 vCPU-minutes."]}}